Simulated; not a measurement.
{"formula": "LuB2C", "space_group": "Pbam", "property": "Seebeck coefficient against doping and temperature", "of": {"carriers": "electrons"}, "method": {"name": "Boltzmann equation at a constant relaxation time, on HSE06's bands with spin–orbit coupling, as our own script fitted them to its levels and r²SCAN's", "program": "The DFT code and BoltzTraP2 26.3.1", "known_error": "In our tests on five undoped semimetals at 300 K, it had the wrong sign in two, and missed the measured coefficients by 8 to 79 μV/K, while it gave another, Fe₂VAl, a false gap of about 1 eV. In later tests with the DFT code on ScAs and WSi₂, whose bands overlap by over 1 eV, it had the right signs, and missed their small coefficients by up to 7 μV/K. Our only test on a doped crystal whose bands overlap by over 0.1 eV in r²SCAN was Cu₃SbSe₄, which is really a semiconductor, and there it missed measured coefficients by up to 370 μV/K."}, "notes": ["Each mass is that of one parabolic band with as many electrons and the same conductivity or Seebeck coefficient. Those are of the electrons alone, and count the undoped crystal's own among them.", "The values without an axis are for grains of all orientations side by side.", "While one sign of carrier conducts, the coefficient depends on how the relaxation time changes with energy, and not on its length. The second set of values has scattering in proportion to the density of states, which in doped crystals missed measurements by more, nearly always falling short, and sometimes had the wrong sign. Among undoped semimetals it had the measured sign in CoSi, NbP, NbAs, TaAs and ScAs, but on r²SCAN's bands not in Fe₂VAl.", "Doping only moves the Fermi level in the static crystal's bands, which is crude at 10²¹ per cm³. Phonon drag and polarons are left out, and whether the crystal can be so doped or so heated isn't calculated."], "caution": "Some of these results are doubtful; see the notes after them.", "structure": {"cell": {"a": 6.664, "b": 6.769, "c": 3.576}, "sites": [["Lu", "4g", 0.1889, 0.193, 0], ["B", "4h", 0.0963, 0.9071, 0.5], ["B", "4h", 0.1531, 0.4674, 0.5], ["C", "4h", 0.041, 0.6782, 0.5]], "relaxed_in": "r²SCAN", "starting_structure": "a calculated one from the Materials Project"}, "values": {"seebeck_coefficient_microvolt_per_K": null}, "ground_state": {"method": "r²SCAN", "program": "dft", "energy_above_hull_meV_per_atom": 0, "magnetic_order": "none"}, "notes_on_the_results": {"notes": ["The interpolation misses further points by about 25 meV, which is more than our check allows. So the figures are only a guide, and aren't counted as this crystal's values.", "The bands are r²SCAN's, corrected by a fit to HSE06's own levels at 54 k-points. Near the edges the fit misses a point that is left out of it by about 5 meV, on average.", "The bands have an overlap of 1.81 eV, against an overlap of 1.54 eV in r²SCAN with spin–orbit coupling. A narrow gap or an overlap can change much with the method, and these results with it. HSE06 was made self-consistent on a thin k-mesh, which can widen a narrow gap by about 0.05 eV.", "Within 0.3 eV of their bottom, the conduction bands have minima at a point near k = (0.02, 0.28, 0.5) (2 valleys). Here k is in the reciprocal axes of the conventional cell. Valleys with a barrier of under 15 meV between them count as one.", "BoltzTraP2 interpolated the bands from 811 k-points that symmetry leaves distinct, and misses further points in and around the overlap by about 25 meV.", "If the real crystal has a gap, even HSE06 may leave it too narrow or closed, since the structure was relaxed without one, which can move the bonds that set it.", "The undoped crystal's own electrons and holes change the coefficient by 10 μV/K or more up to 10²¹ per cm³ at 300 K, up to 10²¹ at 600 K and up to 10²¹ at 900 K, and the second set's often at heavier doping and lower temperature too. Those values, of which some even have their sign reversed, hang on the overlap, and on giving electrons and holes the same relaxation time.", "The undoped values hang on the overlap, and the coefficient above all on the assumption that electrons and holes have the same relaxation time.", "No doping that was calculated gives the coefficient the carriers' own sign, so they have no power factor."]}, "run_times": {"this_property": ["r²SCAN+SOC single point with band energies, 14 runs (16 atoms, 350 k-points): from 17 s (bands at 3 k-points) to 1.8 min (bands at 91 k-points) on 16 vCPUs, summing to 8.9 min.", "Gaussian-process model of a hybrid's correction to the bands, 4 runs: 2 s each on 4 vCPUs (AMD EPYC), summing to 8 s.", "HSE06+SOC single point with band energies, 4 runs (16 atoms, 45 k-points, light settings): from 76 s to 4.5 min (both of those: bands at 9 k-points) on 16 vCPUs, summing to 11 min.", "BoltzTraP2, band interpolation and Boltzmann transport (16 atoms, 10 bands, 811 irreducible k-points): 36 s on 4 vCPUs (AMD EPYC).", "BoltzTraP2, band interpolation and search for valleys (16 atoms, 10 bands, 811 irreducible k-points): 29 s on 4 vCPUs (AMD EPYC).", "Together these used 5.3 vCPU-hours."]}}